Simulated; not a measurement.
{"formula": "NaVSi2O6", "space_group": "C2/c", "property": "surface energy and band edges", "of": {"face": "(1 1 -1)", "termination": "NaO, with Si at 0.40 Å beneath it as cut"}, "method": {"name": "r²SCAN+U (U = 1 eV on V) on a slab, with HSE06 for the band edges that are marked so", "program": "dft", "known_error": "Magnets with a gap are untested, and on ten faces of other crystals ionisation energies were on average 0.8 eV too low in r²SCAN and 0.4 eV off in HSE06, and up to 1.7 and 1.1 too low. No slab in those tests had a U."}, "notes": ["The cut parts groups that share a corner in the crystal, and leaves the bridging O on only one of them. Such a face may bond again in a way that wasn't found, and lie much lower.", "The slab was started in the crystal's magnetic order, and no other was tried at the face.", "The band edges are the crystal's own, and leave out the face's states in the gap.", "The moments are sizes, for each element's outermost atoms, however deep those lie. Each is within a sphere whose radius is about 0.4 of its atom's shortest bond, so a change in that bond at the face changes the value by that alone.", "The cut breaks 12.4 Na–O (2.36 to 2.80 Å), 4.1 Si–O (1.65 Å) and 4.1 V–O (2.06 Å) bonds per nm², for the two new faces together.", "The slab is bare and stoichiometric. A learned potential (PET-OMat) chose its cut and starting positions, from which r²SCAN+U relaxed it, with its middle held. A reconstruction may have been missed.", "The remaining notes are on the crystal's structure and ground state.", "In our tests on oxides, the gap in r²SCAN with a U missed measured ones by 0.5 eV on average, and was about as often too wide as too narrow.", "r²SCAN+U can choose the wrong magnetic order, or give one to a crystal that really has none."], "caution": "Some of these results are doubtful; see the notes after them.", "structure": {"cell": {"a": 9.657, "b": 8.72, "c": 5.303, "beta": 106.69}, "sites": [["Na", "4e", 0, 0.199, 0.25], ["V", "4e", 0, 0.5935, 0.25], ["Si", "8f", 0.2078, 0.091, 0.7581], ["O", "8f", 0.1165, 0.4189, 0.1479], ["O", "8f", 0.1372, 0.2573, 0.6904], ["O", "8f", 0.1475, 0.01, 0.9852]], "relaxed_in": "r²SCAN+U (U = 1 eV on V)", "starting_structure": "a measured one from the Crystallography Open Database", "slab": {"atoms": 100, "thickness_A": 22.1, "surface_cell": {"a": 6.51, "b": 7.47, "gamma": 93.6}}}, "values": {"surface_energy_J_per_m2": 1.24, "ionisation_energy_eV": 5.62, "electron_affinity_eV": 3.85, "ionisation_energy_hse06_eV": 6.56, "electron_affinity_hse06_eV": 3.2, "gap_at_face_eV": 1.24, "filled_surface_states_above_valence_top_eV": 0.53, "tensile_surface_stress_averaged_over_directions_N_per_m": -0.2, "outer_atoms_move_out_from_slab_middle_A": {"Na": 0.17, "O": -0.07}, "moment_within_spheres_of_topmost_atoms_μB": {"V": 1.49}, "their_moment_within_spheres_in_the_crystal_μB": {"V": 1.52}}, "ground_state": {"method": "r²SCAN+U", "program": "dft", "energy_above_hull_meV_per_atom": 0, "magnetic_order": "antiferromagnetic"}, "notes_on_the_results": {"notes": ["Relaxing forms new Si–O bonds of 1.76 Å in place of severed ones.", "It moves Si atoms by up to 1.0 Å, so the values are of a face that has rearranged, and may no longer end as it was cut.", "In HSE06 the crystal and the slab may have their open shells in different states, so its band edges are less sure.", "In the slab's middle, the orbitals that have a U started from the crystal's own filling. Near its faces they went on from a thinner slab's, which had started from that too. The free atoms were slightly shaken. Some or all of the outer V ions ended in another filling than the crystal's. The outer ions' other fillings weren't searched, and one may lie lower."]}, "run_times": {"this_property": ["The learned potential PET-OMat, first guess at the structure, which DFT may not use (20 atoms): 9 s on 4 vCPUs (Intel Xeon).", "The learned potential PET-OMat, screening and relaxations of candidate slabs, 4 runs: from 1.9 min (at most 96 atoms, 1 face) to 13 min (at most 200 atoms, 4 faces) on 16 vCPUs, summing to 24 min.", "r²SCAN+U relaxation in a fixed cell, 9 runs (spin-polarised): from 17 s (20 atoms, 72 k-points, 5 steps) to 4.4 min (100 atoms, 8 k-points, cell with vacuum, 7 steps) on 16 vCPUs, summing to 20 min.", "r²SCAN+U single point, 15 runs (spin-polarised): from 14 s (20 atoms, 4×4×4 k-mesh) to 32 min (100 atoms, 77 k-points, cell with vacuum) on 16 vCPUs, summing to 53 min.", "r²SCAN+U single point with band energies, 3 runs (spin-polarised, cell with vacuum): from 2.3 min (100 atoms, 12 k-points, bands at 29 k-points) to 5.6 min (100 atoms, 12 k-points, bands at 20 k-points) on 16 vCPUs, summing to 12 min.", "r²SCAN+U single point with band energies (20 atoms, 36 k-points, bands at 1 k-point, spin-polarised): 37 s on 4 vCPUs (Intel Xeon).", "HSE06 single point with band energies (20 atoms, 36 k-points, bands at 3 k-points, spin-polarised): 97 s on 16 vCPUs (Intel Xeon).", "HSE06 single point, 3 runs (spin-polarised, cell with vacuum): from 34 min (60 atoms, 6 k-points) to 1.8 h (60 atoms, 4 k-points) on 16 vCPUs, summing to 3.3 h.", "Together these used 82 vCPU-hours.", "These runs were for 4 cuts of its faces together."]}}